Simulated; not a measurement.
{"material": "amorphous P₀.₆Zr₀.₄O₂.₃ on 4H-SiC", "family": "amorphous insulators on GaN and silicon carbide", "design": {"channel": "4H-SiC", "host": "P", "guest": "Zr", "share": 0.4, "nitrogen": 0}, "what": "one cell of amorphous P₀.₆Zr₀.₄O₂.₃", "formula": "Zr12O69P18", "method": "Quenched from the melt with the learned potential PET-MAD, which also gave the vibrations, and relaxed with its cell in r²SCAN (our DFT code). The gap with vibrations is from one snapshot, so its difference from the gap at rest is noisy. A gap is at Γ. It passes over one filled level for every 20 anions, and up to as many empty ones that are spread over fewer than ten atoms. The optical permittivity is from r²SCAN in VASP.", "check_against_measurements": {"summary": "Barriers for holes were compared with 18 photoemission values from three groups, mostly of simple oxides on GaN. A change of insulator within one group's values was 0.63 eV off, against 1.03 eV for predicting no change, but among the metal oxides alone it was hardly better than predicting no change. Barriers for electrons failed the same check (1.6 eV off, no better than no change), and oxynitrides, the interface's own dipole and the other properties are unchecked.", "properties": {"barrier for holes": {"bar": "missed, with an error in a change of 0.63 eV, where 0.5 was allowed and predicting no change gives 1.03", "least_change_taken_as_resolved": "0.65 eV"}}, "failed": {"barrier for electrons": "an error in a change of 1.63 eV, against a bar of 0.50 and 1.60 for predicting no change"}}, "known_limit": "Against 12 measured cases on GaN and SiC, ten of this method's conduction edges were within about 0.8 eV, as often high as low. MgO's was about 3 eV too low, and that of an oxide of Al and Ti 1.5 eV too high. So a change in the barrier for electrons between insulators was no better than predicting none.", "caveats": ["By our own rule, a cell is partly crystallised if its cations' strongest Bragg peak is over half a perfect crystal's. Glassy ones have 0.15 to 0.4 of it, and some lie between.", "The hybrid's gaps of these glasses can miss those of real films by about 2 eV either way. Silica's is 9.9 eV against a measured 8.9 (Afanas'ev and Stesmans, 2000), and MgO's barriers on GaN are 2.3 eV for holes and 0.1 for electrons, against a measured 1.2 and 2.8 (Supardan and colleagues, 2019)."], "quench_ps": 14.1, "partly_crystallised": false, "density_g_cm3": 2.83, "optical_permittivity_zz": 2.586, "gap_ev": {"r2scan": 4.987, "hse06": 6.201, "dielectric_dependent_pbe0": 8.41, "dielectric_dependent_pbe0_with_vibrations": 8.0}, "cations": {"P": {"anions_around": 4.0, "median_bond_angstrom": 1.529}, "Zr": {"anions_around": 5.917, "median_bond_angstrom": 2.094}}, "largest_force_left_ev_angstrom": 0.014, "structure_from_learned_potential": {"lattice_angstrom": [[11.688, 0.0, 0.0], [0.0, 11.688, 0.0], [0.0, 0.0, 11.688]], "sites_fractional": [["O", 0.5594, 0.4368, 0.4735], ["P", 0.9272, 0.0454, 0.2674], ["P", 0.3264, 0.337, 0.3188], ["P", 0.6578, 0.351, 0.4618], ["O", 0.5453, 0.767, 0.2781], ["O", 0.8341, 0.3913, 0.7014], ["O", 0.8928, 0.9637, 0.3617], ["P", 0.8067, 0.7257, 0.6637], ["P", 0.2043, 0.9473, 0.8312], ["O", 0.8495, 0.6196, 0.5981], ["O", 0.4344, 0.8746, 0.6776], ["O", 0.768, 0.0333, 0.681], ["P", 0.5716, 0.6408, 0.7103], ["Zr", 0.9713, 0.0018, 0.0069], ["O", 0.9865, 0.1914, 0.9862], ["O", 0.6929, 0.8403, 0.4174], ["O", 0.8373, 0.834, 0.6013], ["O", 0.297, 0.2498, 0.6834], ["Zr", 0.4366, 0.541, 0.4902], ["O", 0.9889, 0.3702, 0.8522], ["Zr", 0.3978, 0.8145, 0.8416], ["P", 0.7501, 0.4962, 0.9987], ["O", 0.7291, 0.4414, 0.1159], ["O", 0.5919, 0.6469, 0.4461], ["O", 0.4823, 0.8252, 0.4741], ["O", 0.2056, 0.3421, 0.2616], ["O", 0.6419, 0.994, 0.8517], ["O", 0.2657, 0.5411, 0.0841], ["O", 0.6207, 0.5215, 0.721], ["P", 0.9822, 0.1952, 0.455], ["O", 0.8732, 0.5313, 0.9682], ["O", 0.0881, 0.6148, 0.2152], ["Zr", 0.6649, 0.3476, 0.7539], ["O", 0.8383, 0.7192, 0.7905], ["O", 0.558, 0.5545, 0.2328], ["O", 0.8261, 0.0885, 0.1954], ["O", 0.6686, 0.72, 0.6548], ["P", 0.3727, 0.5935, 0.0342], ["O", 0.9896, 0.2408, 0.689], ["O", 0.3872, 0.6355, 0.3393], ["O", 0.3848, 0.4332, 0.6248], ["O", 0.3529, 0.2197, 0.3641], ["Zr", 0.1502, 0.1706, 0.6761], ["O", 0.943, 0.8401, 0.0033], ["O", 0.1198, 0.3571, 0.0127], ["O", 0.3258, 0.9825, 0.8646], ["P", 0.9598, 0.3641, 0.7202], ["O", 0.5379, 0.7032, 0.8181], ["O", 0.9692, 0.3248, 0.4528], ["P", 0.4769, 0.6526, 0.2479], ["O", 0.6871, 0.6119, 0.9951], ["O", 0.7167, 0.1911, 0.8144], ["Zr", 0.1335, 0.4524, 0.1547], ["O", 0.4945, 0.3075, 0.7562], ["O", 0.9336, 0.5838, 0.3628], ["O", 0.6197, 0.2728, 0.364], ["O", 0.1466, 0.2236, 0.8469], ["O", 0.5031, 0.8813, 0.9629], ["O", 0.4206, 0.6829, 0.1297], ["P", 0.0611, 0.278, 0.9278], ["O", 0.3234, 0.4303, 0.4104], ["O", 0.014, 0.0017, 0.1801], ["O", 0.678, 0.074, 0.3914], ["O", 0.4631, 0.2378, 0.5592], ["O", 0.5977, 0.2448, 0.1201], ["Zr", 0.6445, 0.112, 0.2098], ["Zr", 0.9055, 0.4868, 0.5016], ["Zr", 0.4988, 0.1238, 0.4288], ["O", 0.1185, 0.9798, 0.9253], ["O", 0.8806, 0.6621, 0.1621], ["P", 0.6245, 0.9265, 0.97], ["O", 0.4966, 0.0675, 0.2715], ["O", 0.9875, 0.1554, 0.3243], ["P", 0.411, 0.3091, 0.6538], ["O", 0.8837, 0.132, 0.5099], ["P", 0.7502, 0.0656, 0.8034], ["O", 0.7122, 0.8329, 0.9767], ["P", 0.4666, 0.9272, 0.5649], ["O", 0.6392, 0.008, 0.0688], ["O", 0.3469, 0.6706, 0.935], ["P", 0.5885, 0.7692, 0.4099], ["O", 0.1623, 0.0076, 0.7205], ["O", 0.6765, 0.2949, 0.5779], ["O", 0.8487, 0.0339, 0.8824], ["O", 0.6979, 0.41, 0.9127], ["O", 0.579, 0.9945, 0.5632], ["O", 0.3798, 0.0073, 0.511], ["Zr", 0.5559, 0.403, 0.1323], ["O", 0.0981, 0.1625, 0.5083], ["O", 0.9628, 0.4576, 0.1924], ["O", 0.4667, 0.6431, 0.6318], ["Zr", 0.7716, 0.9874, 0.5033], ["Zr", 0.838, 0.711, 0.9754], ["P", 0.959, 0.5863, 0.2312], ["O", 0.2174, 0.8182, 0.8107], ["O", 0.0228, 0.4501, 0.6451], ["O", 0.4617, 0.5002, 0.0149], ["O", 0.4126, 0.3709, 0.2244], ["O", 0.763, 0.424, 0.4327]]}, "structure_after_r2scan": {"lattice_angstrom": [[12.064, 0.134, -0.185], [0.134, 11.739, 0.364], [-0.185, 0.364, 11.436]], "sites_fractional": [["O", 0.575, 0.4579, 0.5154], ["P", 0.9111, 0.0518, 0.265], ["P", 0.3308, 0.3382, 0.3154], ["P", 0.6556, 0.3707, 0.4683], ["O", 0.5216, 0.7781, 0.2636], ["O", 0.8355, 0.382, 0.6961], ["O", 0.8733, 0.9671, 0.3604], ["P", 0.8029, 0.7208, 0.653], ["P", 0.2165, 0.9431, 0.8373], ["O", 0.8462, 0.6175, 0.59], ["O", 0.4376, 0.8744, 0.6743], ["O", 0.7643, 0.027, 0.6823], ["P", 0.5788, 0.642, 0.7135], ["Zr", 0.9796, 0.982, 0.998], ["O", 0.0012, 0.1686, 0.9766], ["O", 0.6684, 0.868, 0.3898], ["O", 0.8252, 0.8315, 0.5842], ["O", 0.3076, 0.2505, 0.685], ["Zr", 0.4405, 0.5507, 0.4888], ["O", 0.9881, 0.3607, 0.8548], ["Zr", 0.4076, 0.8093, 0.842], ["P", 0.7495, 0.488, 0.9957], ["O", 0.7172, 0.4455, 0.1198], ["O", 0.5873, 0.6682, 0.4425], ["O", 0.4727, 0.842, 0.4632], ["O", 0.2058, 0.3579, 0.2777], ["O", 0.645, 0.9863, 0.8547], ["O", 0.2686, 0.528, 0.0701], ["O", 0.6302, 0.5238, 0.7363], ["P", 0.9774, 0.1902, 0.4551], ["O", 0.8721, 0.5197, 0.978], ["O", 0.0882, 0.6139, 0.1991], ["Zr", 0.6674, 0.3474, 0.7544], ["O", 0.8409, 0.7142, 0.7816], ["O", 0.5252, 0.5566, 0.2635], ["O", 0.8143, 0.113, 0.1987], ["O", 0.67, 0.7173, 0.6488], ["P", 0.376, 0.5826, 0.0337], ["O", 0.9919, 0.2306, 0.6963], ["O", 0.369, 0.6621, 0.3483], ["O", 0.3759, 0.4406, 0.6204], ["O", 0.3476, 0.2208, 0.3735], ["Zr", 0.1596, 0.1807, 0.6778], ["O", 0.9526, 0.823, 0.9859], ["O", 0.1141, 0.3377, 0.0255], ["O", 0.3339, 0.9724, 0.8774], ["P", 0.9575, 0.352, 0.7205], ["O", 0.549, 0.7083, 0.817], ["O", 0.9513, 0.318, 0.4463], ["P", 0.4532, 0.6638, 0.253], ["O", 0.6918, 0.6048, 0.9696], ["O", 0.7125, 0.1832, 0.8108], ["Zr", 0.1354, 0.4516, 0.1473], ["O", 0.5004, 0.3171, 0.7564], ["O", 0.9496, 0.5798, 0.3608], ["O", 0.5988, 0.3213, 0.3597], ["O", 0.1574, 0.2322, 0.8487], ["O", 0.5149, 0.8662, 0.9663], ["O", 0.3989, 0.6802, 0.1275], ["P", 0.067, 0.2668, 0.9301], ["O", 0.3579, 0.4341, 0.3949], ["O", 0.9852, 0.9964, 0.177], ["O", 0.6759, 0.1057, 0.3945], ["O", 0.468, 0.2539, 0.5595], ["O", 0.5987, 0.2461, 0.1289], ["Zr", 0.6387, 0.1009, 0.2079], ["Zr", 0.9021, 0.4832, 0.4988], ["Zr", 0.5011, 0.1392, 0.4331], ["O", 0.1312, 0.9641, 0.9305], ["O", 0.882, 0.6574, 0.1573], ["P", 0.6303, 0.9135, 0.9764], ["O", 0.4954, 0.0753, 0.2799], ["O", 0.9852, 0.1464, 0.3248], ["P", 0.413, 0.3174, 0.6541], ["O", 0.8898, 0.1196, 0.5153], ["P", 0.7474, 0.0586, 0.8051], ["O", 0.7227, 0.8251, 0.9895], ["P", 0.4666, 0.9342, 0.5599], ["O", 0.638, 0.9927, 0.0752], ["O", 0.3594, 0.6551, 0.9213], ["P", 0.574, 0.789, 0.3957], ["O", 0.1761, 0.0181, 0.7261], ["O", 0.684, 0.2869, 0.5716], ["O", 0.8458, 0.0267, 0.8881], ["O", 0.716, 0.3932, 0.9147], ["O", 0.5785, 0.994, 0.5593], ["O", 0.384, 0.0255, 0.5128], ["Zr", 0.5624, 0.3979, 0.1749], ["O", 0.0947, 0.1686, 0.5106], ["O", 0.9717, 0.4543, 0.1942], ["O", 0.4747, 0.6417, 0.6339], ["Zr", 0.7658, 0.9941, 0.5014], ["Zr", 0.8416, 0.6998, 0.9702], ["P", 0.9669, 0.5815, 0.2259], ["O", 0.2311, 0.8188, 0.8063], ["O", 0.0188, 0.438, 0.6411], ["O", 0.4744, 0.5006, 0.0393], ["O", 0.4003, 0.3525, 0.2062], ["O", 0.7568, 0.4391, 0.4292]]}, "run_times": ["r²SCAN and HSE06 on the channel's crystal in our DFT code (8 atoms): 8 s on 16 vCPUs (Intel Xeon).", "melt, quench and vibrations of the glass with PET-MAD, 6 runs (99 atoms): 1,820 to 2,513 s each on 4 vCPUs (AMD EPYC).", "r²SCAN relaxation of the glass in our DFT code, 6 runs (99 atoms): 142 to 941 s each on 16 vCPUs (AMD EPYC, Intel Xeon).", "levels of the glass in our DFT code, once with HSE06 and twice with dielectric-dependent PBE0, 6 runs (99 atoms): 174 to 318 s each on 16 vCPUs (AMD EPYC).", "melt and quench of the insulator on the channel with PET-MAD, 10 runs (279 atoms): 937 to 1,573 s each on 16 vCPUs (AMD EPYC, Intel Xeon).", "r²SCAN relaxation of the stack in our DFT code, 10 runs (375 atoms): 216 to 715 s each on 16 vCPUs (Intel Xeon)."]}